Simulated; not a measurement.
{"material": "amorphous Ca₀.₉Zn₀.₁O₁ on Si", "family": "amorphous insulators on silicon, germanium and other cubic channels", "design": {"channel": "Si", "host": "Ca", "guest": "Zn", "share": 0.1, "nitrogen": 0}, "what": "one periodic stack of amorphous Ca₀.₉Zn₀.₁O₁ and Si(001), with two interfaces", "formula": "Ca57Zn6O79Si88", "method": "A stack is periodic, with two abrupt interfaces on Si(001), and has no native oxide, interlayer, hydrogen or fixed charge. The insulator has just enough extra anions to take the electrons of the faces' cut bonds. The insulator was melted and quenched between the faces by the learned potential PET-MAD, with every mass set to 25 u, under restraints that keep the channel whole, its back bonds free of anions, the anions apart and the film unpolarised. Then r²SCAN relaxed it for up to about eight steps at one k-point, with the channel's inner planes held, and lined up the two sides by the potentials at their atoms. The insulator's edges are medians over 6 cells of the glass alone, which PET-MAD quenched and r²SCAN relaxed. They are from PBE0 with 1/ε∞ of exact exchange, in one snapshot of PET-MAD's zero-point and 300 K vibrations. The channel's edges are HSE06's at r²SCAN's lattice, with the valence edge raised as spin–orbit coupling raises r²SCAN's. The code is our DFT code, but for the channel's lattice and spin–orbit shift and the glass's ε∞, which are VASP's.", "check_against_measurements": {"summary": "This method failed its check, against internal photoemission from one group on 12 channels and photoemission from seven groups on silicon. Between channels, a change in the insulator's conduction edge over the channel's valence edge was 0.68 eV off (root mean square), where 0.5 was allowed and predicting no change gives 0.70. A change of insulator was 0.69 eV off for electrons, against 0.64, and 0.87 for holes, against 0.92. Without silica, both were about twice as far off as predicting no change. Against internal photoemission, the conduction edges of insulators other than silica lay 0.5 eV too low on silicon, on average, and 0.5 eV too high on germanium. Barriers for holes were 0.7 eV too high on average, and Al₂O₃'s and HfO₂'s on silicon 0.9 to 2.3 eV too high. Nine of the alloy channels weren't compared, SiGe among them. The channel's gap, which the barrier for electrons subtracts, is unchecked, as are the density, the permittivity and the bonds.", "properties": {}}, "caveats": ["The potential feels no long-range field, and it sets where the ions near the interface end up, and so the interface's dipole. Melting eight pairs again in r²SCAN moved their mean barriers by up to 0.7 eV, and the standard errors leave that out.", "A stack has a gap if r²SCAN gives it over 0.3 eV at its one k-point. The others are averaged in, and the mean is unsound if they are the majority.", "By our own rule, a cell is partly crystallised if its cations' strongest Bragg peak is over half a perfect crystal's. Glassy ones have 0.15 to 0.4 of it, and some lie between.", "The hybrid's gaps of these glasses can miss those of real films by about 2 eV either way. Silica's is 9.9 eV against a measured 8.9 (Afanas'ev and Stesmans, 2000)."], "this_stack": {"electron_barrier_ev": 0.999, "hole_barrier_ev": 2.682, "r2scan_gap_at_one_k_point_ev": 0.677}, "mean_of_all_stacks": {"electron_barrier_ev": 0.999, "hole_barrier_ev": 2.68, "percent_with_a_gap": 100.0}, "partly_crystallised": false, "strongest_bragg_peak_of_the_cations": 0.187, "mean_atom_of_the_channel_faces": {"bonds_to_insulator_anions": 2.062, "bonds_to_insulator_cations": 0.0, "bonds_along_the_face": 0.0, "share_with_under_four_bonds": 0.0}, "largest_force_left_ev_angstrom": 0.126, "quench_ps": 13.8, "structure_from_learned_potential": {"lattice_angstrom": [[10.88, 0.0, 0.0], [0.0, 10.88, 0.0], [0.0, 0.0, 35.015]], "sites_fractional": [["Si", 0.0103, 0.0158, 0.3871], ["Si", 0.2169, 0.2234, 0.3889], ["Si", 0.0452, 0.5508, 0.3923], ["Si", 0.2568, 0.7506, 0.3745], ["Si", 0.4591, 0.9568, 0.3908], ["Si", 0.7599, 0.2596, 0.3935], ["Si", 0.518, 0.5074, 0.3835], ["Si", 0.7177, 0.7329, 0.3885], ["Si", 0.1213, 0.382, 0.3527], ["Si", 0.3688, 0.1188, 0.3525], ["Si", 0.1191, 0.8819, 0.3459], ["Si", 0.3833, 0.6167, 0.3429], ["Si", 0.6292, 0.363, 0.3491], ["Si", 0.8709, 0.13, 0.3508], ["Si", 0.6155, 0.8753, 0.3497], ["Si", 0.879, 0.631, 0.354], ["Si", 0.9979, 0.2538, 0.312], ["Si", 0.2506, 0.0017, 0.3095], ["Si", 0.9957, 0.7499, 0.3106], ["Si", 0.2469, 0.4934, 0.3097], ["Si", 0.4964, 0.2448, 0.3117], ["Si", 0.7487, 0.0013, 0.3121], ["Si", 0.503, 0.7513, 0.3081], ["Si", 0.754, 0.4994, 0.3127], ["Si", 0.125, 0.125, 0.2719], ["Si", 0.375, 0.375, 0.2719], ["Si", 0.125, 0.625, 0.2719], ["Si", 0.375, 0.875, 0.2719], ["Si", 0.625, 0.125, 0.2719], ["Si", 0.875, 0.375, 0.2719], ["Si", 0.625, 0.625, 0.2719], ["Si", 0.875, 0.875, 0.2719], ["Si", 0.0, 0.0, 0.233], ["Si", 0.25, 0.25, 0.233], ["Si", 0.0, 0.5, 0.233], ["Si", 0.25, 0.75, 0.233], ["Si", 0.5, 0.0, 0.233], ["Si", 0.75, 0.25, 0.233], ["Si", 0.5, 0.5, 0.233], ["Si", 0.75, 0.75, 0.233], ["Si", 0.125, 0.375, 0.1942], ["Si", 0.375, 0.125, 0.1942], ["Si", 0.125, 0.875, 0.1942], ["Si", 0.375, 0.625, 0.1942], ["Si", 0.625, 0.375, 0.1942], ["Si", 0.875, 0.125, 0.1942], ["Si", 0.625, 0.875, 0.1942], ["Si", 0.875, 0.625, 0.1942], ["Si", 0.0, 0.25, 0.1554], ["Si", 0.25, 0.0, 0.1554], ["Si", 0.0, 0.75, 0.1554], ["Si", 0.25, 0.5, 0.1554], ["Si", 0.5, 0.25, 0.1554], ["Si", 0.75, 0.0, 0.1554], ["Si", 0.5, 0.75, 0.1554], ["Si", 0.75, 0.5, 0.1554], ["Si", 0.125, 0.125, 0.1165], ["Si", 0.375, 0.375, 0.1165], ["Si", 0.125, 0.625, 0.1165], ["Si", 0.375, 0.875, 0.1165], ["Si", 0.625, 0.125, 0.1165], ["Si", 0.875, 0.375, 0.1165], ["Si", 0.625, 0.625, 0.1165], ["Si", 0.875, 0.875, 0.1165], ["Si", 0.9976, 0.002, 0.0758], ["Si", 0.251, 0.2509, 0.0773], ["Si", 0.002, 0.4992, 0.077], ["Si", 0.2486, 0.7527, 0.0781], ["Si", 0.5054, 0.9959, 0.0781], ["Si", 0.7489, 0.2523, 0.0769], ["Si", 0.5044, 0.499, 0.0756], ["Si", 0.7533, 0.7484, 0.076], ["Si", 0.1327, 0.3785, 0.0369], ["Si", 0.3824, 0.125, 0.0412], ["Si", 0.1229, 0.8729, 0.0374], ["Si", 0.3812, 0.6357, 0.0396], ["Si", 0.6331, 0.3762, 0.0343], ["Si", 0.8746, 0.134, 0.0363], ["Si", 0.6302, 0.8763, 0.0363], ["Si", 0.8821, 0.6248, 0.0384], ["Si", 0.9874, 0.2766, 0.9972], ["Si", 0.2746, 0.9857, 0.0038], ["Si", 0.0219, 0.7222, 0.9968], ["Si", 0.2411, 0.5333, 0.0013], ["Si", 0.5175, 0.2258, 0.9991], ["Si", 0.7318, 0.0249, 0.9974], ["Si", 0.4821, 0.7745, 0.9971], ["Si", 0.7606, 0.4316, 0.9797], ["O", 0.9017, 0.4312, 0.73], ["Ca", 0.2558, 0.4792, 0.439], ["Ca", 0.0532, 0.5827, 0.5098], ["O", 0.5358, 0.3184, 0.5746], ["O", 0.8611, 0.8969, 0.5007], ["Ca", 0.512, 0.7442, 0.8891], ["Ca", 0.9092, 0.4978, 0.7958], ["Ca", 0.1089, 0.7261, 0.6761], ["Zn", 0.2384, 0.6454, 0.8341], ["O", 0.4584, 0.4572, 0.4227], ["O", 0.5524, 0.8092, 0.6398], ["O", 0.3046, 0.4891, 0.8201], ["O", 0.841, 0.6989, 0.7786], ["Ca", 0.2168, 0.1729, 0.4897], ["O", 0.4533, 0.262, 0.9584], ["Ca", 0.7491, 0.3873, 0.8871], ["Zn", 0.6016, 0.4177, 0.6763], ["Ca", 0.4531, 0.993, 0.5084], ["Ca", 0.9975, 0.7473, 0.8879], ["O", 0.866, 0.0185, 0.7012], ["O", 0.7281, 0.0468, 0.6173], ["O", 0.3317, 0.7412, 0.6945], ["Ca", 0.921, 0.4798, 0.6623], ["O", 0.9713, 0.7779, 0.9565], ["Ca", 0.5151, 0.4942, 0.6048], ["Ca", 0.6634, 0.2663, 0.8092], ["O", 0.5734, 0.5372, 0.8835], ["O", 0.4315, 0.3838, 0.6518], ["O", 0.0149, 0.5329, 0.5759], ["Ca", 0.8341, 0.228, 0.7138], ["O", 0.0994, 0.9281, 0.8996], ["O", 0.0297, 0.1302, 0.509], ["Ca", 0.4459, 0.4613, 0.7731], ["O", 0.6723, 0.4839, 0.7922], ["O", 0.3963, 0.9779, 0.5763], ["Ca", 0.7682, 0.9381, 0.8432], ["O", 0.2591, 0.3759, 0.8958], ["O", 0.0509, 0.1787, 0.7461], ["O", 0.3545, 0.5595, 0.5752], ["Ca", 0.1009, 0.3532, 0.7144], ["O", 0.4477, 0.9541, 0.8928], ["Ca", 0.3952, 0.1832, 0.6018], ["Ca", 0.7332, 0.5688, 0.7377], ["Ca", 0.7267, 0.2596, 0.6182], ["Ca", 0.6048, 0.9215, 0.5821], ["O", 0.5465, 0.5586, 0.7077], ["O", 0.7471, 0.0838, 0.793], ["O", 0.5133, 0.7762, 0.5061], ["Zn", 0.5132, 0.7422, 0.6934], ["O", 0.7371, 0.5672, 0.9634], ["O", 0.1559, 0.1692, 0.8315], ["Ca", 0.2439, 0.2671, 0.9507], ["O", 0.727, 0.7755, 0.4331], ["O", 0.7873, 0.7661, 0.8818], ["O", 0.1151, 0.769, 0.531], ["O", 0.5281, 0.7246, 0.9554], ["O", 0.2248, 0.0453, 0.9642], ["Ca", 0.1862, 0.9553, 0.5624], ["O", 0.4407, 0.2261, 0.4957], ["Ca", 0.9261, 0.0587, 0.6401], ["O", 0.7747, 0.728, 0.5785], ["Ca", 0.626, 0.0029, 0.6709], ["O", 0.027, 0.526, 0.4375], ["O", 0.7881, 0.9761, 0.9572], ["Ca", 0.2923, 0.1956, 0.7813], ["O", 0.9044, 0.3974, 0.9859], ["O", 0.8169, 0.282, 0.5598], ["O", 0.2581, 0.5326, 0.4967], ["O", 0.6394, 0.8402, 0.7177], ["Ca", 0.8497, 0.8234, 0.7229], ["Zn", 0.1048, 0.0282, 0.8572], ["O", 0.6145, 0.2479, 0.8714], ["O", 0.9681, 0.9533, 0.828], ["Zn", 0.2745, 0.5406, 0.9113], ["O", 0.6418, 0.2488, 0.6898], ["Ca", 0.7595, 0.9839, 0.453], ["Ca", 0.7362, 0.7501, 0.516], ["Ca", 0.3681, 0.3922, 0.5336], ["Ca", 0.434, 0.2274, 0.6966], ["O", 0.1544, 0.8198, 0.6215], ["O", 0.8341, 0.568, 0.5049], ["Ca", 0.4422, 0.3785, 0.8586], ["Ca", 0.8179, 0.5344, 0.4449], ["O", 0.1361, 0.5091, 0.6684], ["Ca", 0.3913, 0.9298, 0.8303], ["O", 0.2323, 0.2887, 0.5695], ["O", 0.6181, 0.6159, 0.3976], ["O", 0.2537, 0.9807, 0.4983], ["O", 0.9019, 0.3388, 0.8356], ["Ca", 0.9516, 0.1547, 0.8048], ["O", 0.8933, 0.6902, 0.6751], ["O", 0.0142, 0.0412, 0.5853], ["O", 0.3722, 0.8774, 0.9868], ["O", 0.5124, 0.9803, 0.4334], ["O", 0.1179, 0.1157, 0.3996], ["O", 0.0743, 0.8573, 0.7322], ["Zn", 0.0234, 0.0216, 0.7286], ["Ca", 0.5343, 0.4961, 0.9473], ["O", 0.3956, 0.0147, 0.7692], ["O", 0.3159, 0.4857, 0.9636], ["O", 0.3038, 0.3566, 0.7313], ["Ca", 0.2832, 0.8602, 0.7459], ["Ca", 0.7581, 0.763, 0.9473], ["O", 0.037, 0.2146, 0.9583], ["Ca", 0.0546, 0.9252, 0.4836], ["O", 0.6511, 0.0354, 0.5259], ["Ca", 0.0331, 0.7863, 0.7963], ["O", 0.1356, 0.6287, 0.984], ["O", 0.2684, 0.2706, 0.4298], ["Ca", 0.1915, 0.4749, 0.6036], ["O", 0.2464, 0.7985, 0.8057], ["Ca", 0.5118, 0.7573, 0.4466], ["Ca", 0.3226, 0.7015, 0.5313], ["O", 0.9512, 0.9541, 0.4238], ["Ca", 0.1273, 0.3828, 0.8481], ["O", 0.4643, 0.2846, 0.7998], ["Ca", 0.6914, 0.6577, 0.829], ["O", 0.9176, 0.2671, 0.6551], ["Ca", 0.3535, 0.8822, 0.6367], ["O", 0.0514, 0.6102, 0.8373], ["O", 0.4266, 0.0689, 0.6584], ["O", 0.7128, 0.4832, 0.6337], ["Ca", 0.5988, 0.9567, 0.7695], ["O", 0.837, 0.3747, 0.4076], ["Ca", 0.0288, 0.2396, 0.5638], ["Ca", 0.4842, 0.2346, 0.4358], ["O", 0.1696, 0.6477, 0.3977], ["Ca", 0.2855, 0.8836, 0.9237], ["Ca", 0.0092, 0.004, 0.953], ["Ca", 0.8197, 0.4958, 0.5645], ["O", 0.6903, 0.1836, 0.427], ["Ca", 0.6356, 0.2365, 0.5265], ["Ca", 0.5585, 0.1237, 0.9176], ["O", 0.2952, 0.6951, 0.8905], ["O", 0.3585, 0.8367, 0.3998], ["Ca", 0.8568, 0.0502, 0.5429], ["O", 0.6147, 0.1148, 0.9846], ["Ca", 0.7268, 0.6988, 0.6383], ["Ca", 0.9977, 0.7504, 0.5836], ["O", 0.5811, 0.8348, 0.8238], ["O", 0.6996, 0.3438, 0.9475], ["Ca", 0.3362, 0.5213, 0.6896]]}, "structure_after_r2scan": {"lattice_angstrom": [[10.88, 0.0, 0.0], [0.0, 10.88, 0.0], [0.0, 0.0, 35.015]], "sites_fractional": [["Si", 0.0126, 0.0187, 0.3878], ["Si", 0.2167, 0.2252, 0.3879], ["Si", 0.0424, 0.5529, 0.3935], ["Si", 0.2545, 0.7507, 0.3754], ["Si", 0.458, 0.9545, 0.3922], ["Si", 0.7552, 0.2591, 0.3945], ["Si", 0.514, 0.5091, 0.3848], ["Si", 0.717, 0.7309, 0.3885], ["Si", 0.1189, 0.384, 0.353], ["Si", 0.3679, 0.1171, 0.3527], ["Si", 0.1186, 0.8827, 0.3467], ["Si", 0.381, 0.6175, 0.3436], ["Si", 0.625, 0.3639, 0.3503], ["Si", 0.8712, 0.1314, 0.3519], ["Si", 0.6142, 0.8755, 0.3502], ["Si", 0.8785, 0.6312, 0.354], ["Si", 0.997, 0.2536, 0.312], ["Si", 0.25, 0.0002, 0.3095], ["Si", 0.9964, 0.7503, 0.3106], ["Si", 0.2464, 0.4933, 0.3098], ["Si", 0.496, 0.2443, 0.3119], ["Si", 0.7492, 0.0019, 0.3125], ["Si", 0.5023, 0.7505, 0.3084], ["Si", 0.7525, 0.4983, 0.313], ["Si", 0.125, 0.125, 0.2719], ["Si", 0.375, 0.375, 0.2719], ["Si", 0.125, 0.625, 0.2719], ["Si", 0.375, 0.875, 0.2719], ["Si", 0.625, 0.125, 0.2719], ["Si", 0.875, 0.375, 0.2719], ["Si", 0.625, 0.625, 0.2719], ["Si", 0.875, 0.875, 0.2719], ["Si", 0.0, 0.0, 0.233], ["Si", 0.25, 0.25, 0.233], ["Si", 0.0, 0.5, 0.233], ["Si", 0.25, 0.75, 0.233], ["Si", 0.5, 0.0, 0.233], ["Si", 0.75, 0.25, 0.233], ["Si", 0.5, 0.5, 0.233], ["Si", 0.75, 0.75, 0.233], ["Si", 0.125, 0.375, 0.1942], ["Si", 0.375, 0.125, 0.1942], ["Si", 0.125, 0.875, 0.1942], ["Si", 0.375, 0.625, 0.1942], ["Si", 0.625, 0.375, 0.1942], ["Si", 0.875, 0.125, 0.1942], ["Si", 0.625, 0.875, 0.1942], ["Si", 0.875, 0.625, 0.1942], ["Si", 0.0, 0.25, 0.1554], ["Si", 0.25, 0.0, 0.1554], ["Si", 0.0, 0.75, 0.1554], ["Si", 0.25, 0.5, 0.1554], ["Si", 0.5, 0.25, 0.1554], ["Si", 0.75, 0.0, 0.1554], ["Si", 0.5, 0.75, 0.1554], ["Si", 0.75, 0.5, 0.1554], ["Si", 0.125, 0.125, 0.1165], ["Si", 0.375, 0.375, 0.1165], ["Si", 0.125, 0.625, 0.1165], ["Si", 0.375, 0.875, 0.1165], ["Si", 0.625, 0.125, 0.1165], ["Si", 0.875, 0.375, 0.1165], ["Si", 0.625, 0.625, 0.1165], ["Si", 0.875, 0.875, 0.1165], ["Si", 0.9984, 0.0003, 0.0765], ["Si", 0.2492, 0.2511, 0.0783], ["Si", 0.9966, 0.5034, 0.0769], ["Si", 0.2478, 0.7522, 0.0788], ["Si", 0.5045, 0.9957, 0.0791], ["Si", 0.7482, 0.2525, 0.077], ["Si", 0.5057, 0.4969, 0.0758], ["Si", 0.757, 0.7459, 0.0773], ["Si", 0.1269, 0.3761, 0.0389], ["Si", 0.3765, 0.1214, 0.0431], ["Si", 0.1204, 0.8697, 0.038], ["Si", 0.3767, 0.6297, 0.0412], ["Si", 0.6322, 0.3745, 0.0335], ["Si", 0.8722, 0.1284, 0.0379], ["Si", 0.6287, 0.8709, 0.0394], ["Si", 0.8639, 0.6137, 0.0365], ["Si", 0.985, 0.2696, 0.9995], ["Si", 0.274, 0.98, 0.0055], ["Si", 0.0137, 0.7185, 0.9997], ["Si", 0.2333, 0.529, 0.0032], ["Si", 0.5134, 0.22, 0.0025], ["Si", 0.7274, 0.0173, 0.0001], ["Si", 0.4803, 0.7689, 0.0011], ["Si", 0.7582, 0.4091, 0.9767], ["O", 0.8863, 0.4182, 0.7317], ["Ca", 0.2503, 0.4805, 0.4404], ["Ca", 0.0405, 0.5738, 0.5125], ["O", 0.5186, 0.3048, 0.5767], ["O", 0.8499, 0.8976, 0.499], ["Ca", 0.5218, 0.7347, 0.8936], ["Ca", 0.8933, 0.4909, 0.797], ["Ca", 0.0843, 0.7126, 0.6815], ["Zn", 0.2205, 0.6398, 0.837], ["O", 0.4569, 0.467, 0.4257], ["O", 0.5313, 0.8021, 0.6425], ["O", 0.2791, 0.4792, 0.8224], ["O", 0.8317, 0.6939, 0.7785], ["Ca", 0.2034, 0.1484, 0.4787], ["O", 0.4503, 0.2593, 0.9618], ["Ca", 0.725, 0.3972, 0.891], ["Zn", 0.5823, 0.411, 0.6779], ["Ca", 0.4446, 0.9828, 0.5069], ["Ca", 0.9726, 0.7592, 0.8883], ["O", 0.853, 0.0141, 0.7036], ["O", 0.7029, 0.0412, 0.6211], ["O", 0.313, 0.7318, 0.6986], ["Ca", 0.9025, 0.4688, 0.6627], ["O", 0.9636, 0.7725, 0.9588], ["Ca", 0.4967, 0.4812, 0.6057], ["Ca", 0.6521, 0.2707, 0.8116], ["O", 0.5374, 0.5199, 0.8905], ["O", 0.414, 0.3788, 0.6543], ["O", 0.997, 0.5287, 0.5783], ["Ca", 0.8135, 0.2197, 0.7149], ["O", 0.0968, 0.9237, 0.903], ["O", 0.0436, 0.1114, 0.5152], ["Ca", 0.4236, 0.458, 0.7756], ["O", 0.6659, 0.4854, 0.7946], ["O", 0.3732, 0.9696, 0.5771], ["Ca", 0.7368, 0.9468, 0.8486], ["O", 0.2449, 0.3717, 0.8985], ["O", 0.0412, 0.1708, 0.7499], ["O", 0.34, 0.5525, 0.576], ["Ca", 0.0839, 0.3431, 0.7162], ["O", 0.455, 0.9461, 0.8951], ["Ca", 0.3755, 0.1729, 0.6047], ["Ca", 0.7254, 0.5609, 0.7365], ["Ca", 0.7081, 0.2514, 0.6186], ["Ca", 0.5879, 0.9131, 0.584], ["O", 0.5322, 0.5532, 0.71], ["O", 0.733, 0.0855, 0.796], ["O", 0.5033, 0.7665, 0.506], ["Zn", 0.495, 0.7363, 0.6964], ["O", 0.7352, 0.5334, 0.9521], ["O", 0.1355, 0.1664, 0.8353], ["Ca", 0.2402, 0.2615, 0.9527], ["O", 0.7279, 0.7699, 0.4335], ["O", 0.7537, 0.7614, 0.8852], ["O", 0.1028, 0.7633, 0.5317], ["O", 0.5323, 0.712, 0.9609], ["O", 0.2255, 0.0392, 0.9658], ["Ca", 0.1693, 0.9658, 0.5553], ["O", 0.4246, 0.2152, 0.496], ["Ca", 0.9013, 0.049, 0.6416], ["O", 0.7585, 0.7325, 0.5801], ["Ca", 0.5945, 0.9945, 0.6725], ["O", 0.0219, 0.5291, 0.4388], ["O", 0.7818, 0.9672, 0.9599], ["Ca", 0.2736, 0.1919, 0.785], ["O", 0.9026, 0.3887, 0.9867], ["O", 0.8052, 0.2709, 0.5605], ["O", 0.2408, 0.5188, 0.4994], ["O", 0.6153, 0.8442, 0.7209], ["Ca", 0.8257, 0.8216, 0.7253], ["Zn", 0.0894, 0.0242, 0.8609], ["O", 0.6011, 0.2465, 0.8729], ["O", 0.9444, 0.9421, 0.8364], ["Zn", 0.275, 0.5381, 0.9109], ["O", 0.6198, 0.2418, 0.6926], ["Ca", 0.7546, 0.9791, 0.4489], ["Ca", 0.7249, 0.7508, 0.5167], ["Ca", 0.3421, 0.3757, 0.5362], ["Ca", 0.4116, 0.2231, 0.6987], ["O", 0.1321, 0.7959, 0.6275], ["O", 0.8226, 0.5663, 0.5062], ["Ca", 0.423, 0.3657, 0.8612], ["Ca", 0.8127, 0.5369, 0.4452], ["O", 0.1159, 0.5004, 0.6716], ["Ca", 0.3799, 0.9136, 0.8337], ["O", 0.2151, 0.2862, 0.5791], ["O", 0.6188, 0.6138, 0.3978], ["O", 0.247, 0.9607, 0.493], ["O", 0.8879, 0.3344, 0.8367], ["Ca", 0.9354, 0.1488, 0.8081], ["O", 0.8599, 0.6729, 0.6817], ["O", 0.9927, 0.0177, 0.5875], ["O", 0.373, 0.872, 0.989], ["O", 0.5125, 0.972, 0.4351], ["O", 0.1186, 0.1192, 0.4032], ["O", 0.0554, 0.8511, 0.7356], ["Zn", 0.0095, 0.0167, 0.7302], ["Ca", 0.5184, 0.4857, 0.9529], ["O", 0.3742, 0.0113, 0.7743], ["O", 0.3054, 0.4815, 0.9651], ["O", 0.2856, 0.3534, 0.7339], ["Ca", 0.2657, 0.8577, 0.7482], ["Ca", 0.7528, 0.7432, 0.953], ["O", 0.0381, 0.2047, 0.9617], ["Ca", 0.0445, 0.9, 0.482], ["O", 0.6365, 0.0257, 0.5305], ["Ca", 0.0162, 0.7837, 0.7989], ["O", 0.1272, 0.6242, 0.9874], ["O", 0.2722, 0.2759, 0.428], ["Ca", 0.1744, 0.4785, 0.6067], ["O", 0.2296, 0.7906, 0.8074], ["Ca", 0.508, 0.7484, 0.4461], ["Ca", 0.3113, 0.6935, 0.5313], ["O", 0.9516, 0.9563, 0.4245], ["Ca", 0.1063, 0.3793, 0.8525], ["O", 0.4507, 0.2821, 0.8011], ["Ca", 0.6864, 0.6694, 0.8244], ["O", 0.8964, 0.2574, 0.656], ["Ca", 0.3266, 0.8704, 0.6371], ["O", 0.0309, 0.6126, 0.8415], ["O", 0.3968, 0.0609, 0.6615], ["O", 0.6944, 0.4741, 0.6342], ["Ca", 0.5786, 0.9681, 0.7711], ["O", 0.8319, 0.3707, 0.4117], ["Ca", 0.02, 0.2284, 0.5677], ["Ca", 0.4816, 0.2423, 0.4366], ["O", 0.1669, 0.6505, 0.3998], ["Ca", 0.2868, 0.8794, 0.925], ["Ca", 0.0072, 0.9961, 0.9565], ["Ca", 0.8055, 0.4883, 0.5647], ["O", 0.6831, 0.1792, 0.427], ["Ca", 0.6179, 0.2251, 0.5284], ["Ca", 0.5691, 0.1271, 0.9221], ["O", 0.2977, 0.6942, 0.891], ["O", 0.3557, 0.836, 0.401], ["Ca", 0.8472, 0.044, 0.5422], ["O", 0.6071, 0.1052, 0.9894], ["Ca", 0.7064, 0.69, 0.6391], ["Ca", 0.9847, 0.7576, 0.5849], ["O", 0.5717, 0.8388, 0.8225], ["O", 0.7085, 0.3025, 0.948], ["Ca", 0.3181, 0.5162, 0.6918]]}, "definitions": "The barrier for holes is the channel's valence edge less the insulator's, and that for electrons is the insulator's conduction edge less the channel's. By our own rule, the glass's valence edge passes over one filled level for every 20 anions, which in oxides usually puts it 0.2 to 0.7 eV under the highest, and with nitrogen can put it further. Its conduction edge passes over up to as many empty levels that are spread over fewer than ten atoms.", "run_times": ["r²SCAN and HSE06 on the channel's crystal in our DFT code (8 atoms): 26 s on 16 vCPUs (Intel Xeon).", "melt, quench and vibrations of the glass with PET-MAD, 6 runs (114 atoms): 795 to 2,146 s each on 4 vCPUs (AMD EPYC, Intel Xeon).", "r²SCAN relaxation of the glass in our DFT code, 6 runs (114 atoms): 209 to 789 s each on 16 vCPUs (AMD EPYC, Intel Xeon).", "levels of the glass in our DFT code, once with HSE06 and twice with dielectric-dependent PBE0, 6 runs (114 atoms): 327 to 732 s each on 16 vCPUs (AMD EPYC, Intel Xeon).", "melt and quench of the insulator on the channel with PET-MAD, 10 runs (230 atoms): 686 to 2,112 s each on 16 vCPUs (AMD EPYC, Intel Xeon).", "r²SCAN relaxation of the stack in our DFT code, 10 runs (230 atoms): 147 to 583 s each on 16 vCPUs (AMD EPYC, Intel Xeon)."]}